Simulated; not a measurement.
{"formula": "EuCu", "space_group": "Pnma", "property": "plasma frequency and Fermi velocity", "method": {"name": "r²SCAN", "program": "The DFT code and BoltzTraP2 26.3.1", "known_error": "In our tests on 28 metals, its plasma frequencies missed the measured ones by 13% in the median and were mostly too high, most of all in the magnets Fe and FeSn, at 1.7 and 2.6 times the measured."}, "notes": ["BoltzTraP2 interpolated the bands from 432 irreducible k-points. The sums over the Fermi surface are at 300 K, without spin–orbit coupling. The plasma frequency is Drude's, unscreened. All electrons are taken to have one mean free path λ, which isn't calculated. Correlations that make electrons heavier are left out.", "These are the figures of the magnetic order that is given, and can change much with that order.", "The remaining notes are on the crystal's structure and ground state.", "r²SCAN puts Eu's filled 4f levels too high, which narrows the gap of a compound of divalent Eu or closes it, and its volume can be 5% too small.", "r²SCAN can choose the wrong magnetic order in a metal."], "values": {"plasma_frequency_eV": 3.01, "rms_fermi_velocity_1e5_m_per_s": 3.77, "resistivity_times_mean_free_path_1e-16_ohm_m2": 22.2, "lowest_plasma_frequency_eV": 2.65, "highest_plasma_frequency_eV": 3.57, "resistivity_times_mean_free_path_along_best_axis_1e-16_ohm_m2": 15.8, "resistivity_times_mean_free_path_along_worst_axis_1e-16_ohm_m2": 28.0, "spin_polarisation_of_current_percent": -27}, "structure": {"cell": {"a": 7.844, "b": 4.307, "c": 5.871}, "sites": [["Eu", "4c", 0.1783, 0.25, 0.1222], ["Cu", "4c", 0.0293, 0.25, 0.5995]], "relaxed_in": "r²SCAN", "starting_structure": "a calculated one from the Materials Project"}, "ground_state": {"method": "r²SCAN", "program": "dft", "energy_above_hull_meV_per_atom": 0, "magnetic_order": "ferromagnetic"}, "notes_on_the_results": {"notes": ["The plasma frequency is 3.57 eV along b, 2.73 along a and 2.65 along c, with a root mean square of 3.01.", "The resistivity times λ is 15.8 × 10⁻¹⁶ Ω m² along b, 27.7 along c and 28.0 along a, with a harmonic mean of 22.2.", "The mean plasma frequency is 1.82 eV for the majority spin and 2.40 eV for the minority spin, which add in squares. In these sums the two spins have 0.38 and 0.22 states per eV and atom, with root-mean-square velocities of 2.86 and 4.96 × 10⁵ m/s. With one relaxation time, the current's spin polarisation is 27%, in favour of the minority spin."]}, "run_times": {"this_property": ["r²SCAN single point with band energies, 6 runs (8 atoms, 576 k-points, spin-polarised): from 31 s (bands at 75 k-points) to 1.8 min (bands at 216 k-points) on 16 vCPUs, summing to 5.2 min.", "BoltzTraP2, band interpolation and Boltzmann transport, 3 runs (8 atoms, 33 bands): from 13 s (432 irreducible k-points) to 18 s (75 irreducible k-points) on 4 vCPUs (Intel Xeon), summing to 47 s.", "Together these used 87 vCPU-minutes."]}}